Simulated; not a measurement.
{"conductor": "CoSi (B20)", "boundary": "Σ3 (112) twin boundary", "disorientation_deg": 70.5, "series": ["The resistance of grain boundaries in CoSi (B20): twins by 180° on planes through [1-10]", "The resistance of grain boundaries in CoSi (B20): twins by 180° on planes through [-111]", "The resistance of the Σ3 (112) twin boundary in cubic conductors"], "method": "Landauer transmission at zero bias between two semi-infinite perfect crystals, from plane-wave PAW DFT in our DFT code, in r²SCAN, PBEsol and LDA, all on one structure. The junction's potential comes from a slab of 306 atoms, with about 25 Å or more of each crystal, k-points that span 57 Å or more, Fermi–Dirac occupations at 300 K and no search for lower electronic states. Each crystal's potential comes from a bulk run of its own. The plane waves fade out smoothly around 510 eV in r²SCAN, 390 eV in PBEsol and 510 eV in LDA. The conductance per area, G, is averaged over the electrons' energies at 300 K, with the atoms at rest, and is summed over 849 inequivalent k-points in r²SCAN, which the program refined. With G₁ and G₂ the perfect crystals' ballistic conductances, the specific resistance is 1/G − (1/G₁ + 1/G₂)/2, a formula that takes the arriving electrons' directions to be randomised. G is both spins' sum, as if they mixed freely in the crystals. 1 fΩ m² is 10⁻¹⁵ Ω m². In r²SCAN, PBEsol and LDA we left out the program's second self-consistent run, at 300 K and on refined k-points.", "structure_found_by": "The clean boundary is flat, ordered and at 0 K. 1,591 trials on interatomic potentials, ranked by the learned potential PET-MAD, proposed its forms, at the crystal's own composition. r²SCAN relaxed the best in a periodic bicrystal, whose boundaries are about 13 Å apart, and this is the lowest that ended soundly, or the simplest that ties with it. It was then set between two perfect crystals at r²SCAN's lattice, which were held at the offset of that bicrystal's grains, and r²SCAN relaxed the 19 Å between them again, in a slab with about 7 Å or more of each.", "tests": "On 15 ordered grain boundaries in 11 conductors, 25 Å of each crystal in the slab changed the resistance by at most 0.5%. Relaxing a region about 10 Å thicker around each of those boundaries changed its resistance by at most 2%. As a second code, SIESTA with TBtrans repeated 200 of our smaller ordered boundaries in PBEsol, on the same structures and by the same formula. Of those, 95 had a guest, and 183 were drawn at random. It gave no result on 2 more. Our DFT code's whole resistance differed from SIESTA's by a median 1.3%, and by at most 20%.", "lab_check": "We found no usable measurement of the resistance of a boundary or fault in such a compound. On elemental metals' clean boundaries this method missed its lab check, as in earlier studies, since real polycrystals resisted up to several times as much.", "doubts": ["Some of these results are doubtful; see the notes after them."], "results": {"r²SCAN": {"specific_resistance_fOhm_m2": 38.3, "conductance_per_fOhm_m2": 0.01876, "perfect_crystal's_ballistic_conductance_per_fOhm_m2": 0.0665, "percent_of_channels_reflected": 71.8, "specific_resistance_by_spin_fOhm_m2": {"up": 72.8, "down": 79.4}, "program's_estimate_of_the_k_sum's_error_in_the_conductance_percent": 0.8}, "PBEsol": {"specific_resistance_fOhm_m2": 20.8, "conductance_per_fOhm_m2": 0.02948, "perfect_crystal's_ballistic_conductance_per_fOhm_m2": 0.0761, "percent_of_channels_reflected": 61.3, "specific_resistance_by_spin_fOhm_m2": {"up": 41.2, "down": 41.2}, "program's_estimate_of_the_k_sum's_error_in_the_conductance_percent": 1.0}, "LDA": {"specific_resistance_fOhm_m2": 19.9, "conductance_per_fOhm_m2": 0.0307, "perfect_crystal's_ballistic_conductance_per_fOhm_m2": 0.0792, "percent_of_channels_reflected": 61.2, "specific_resistance_by_spin_fOhm_m2": {"up": 40.1, "down": 40.0}, "program's_estimate_of_the_k_sum's_error_in_the_conductance_percent": 0.9}}, "range_across_methods_as_percent_of_their_mean": 69.6, "resistivity_that_one_such_boundary_across_a_line_every_10_nm_would_add_uOhm_cm": {"r²SCAN": 383, "PBEsol": 208, "LDA": 199}, "copper_calculated_likewise": {"boundary": "Σ5 (210)[001] symmetric tilt boundary", "specific_resistance_fOhm_m2": {"r²SCAN": 0.142, "PBEsol": 0.14, "LAK": 0.146}, "this_boundary's_over_that": {"r²SCAN": 270, "PBEsol": 150}}, "the_boundary": {"about": "In r²SCAN, for the clean boundary in the periodic bicrystal. A bond joins unlike atoms within 2.99 Å. An atom is disturbed if its neighbours lie, as a root mean square, over a tenth of the shortest bond from their places in either grain.", "lattice_constants_A": [4.382, 4.382, 4.382], "energy_J_m2": 1.193, "excess_volume_A3_per_A2": 0.19, "repeat's_area_A2": 47.0, "the_boundary's_plane_is": "no mirror or glide plane", "disturbed_atoms_per_nm2": 29.8, "net_bonds_missing_per_nm2": 4.3, "shortest_distances_A": {"bicrystal": {"Co–Co": 2.35, "Co–Si": 2.16, "Si–Si": 2.56}, "bulk": {"Co–Co": 2.7, "Co–Si": 2.29, "Si–Si": 2.71}}}, "its_electrons": {"method": "r²SCAN", "percent_reflected_at_0.15_eV_below_the_Fermi_level_at_it_and_0.15_eV_above": [77, 56, 59], "least_and_most_Bader_charge_e": {"between_the_crystals": {"Co": [-0.97, -0.26], "Si": [0.42, 0.71]}, "in_the_lower_crystal": {"Co": -0.53, "Si": 0.53}}, "least_and_most_moment_muB": {"Co": [-0.23, 0.69], "Si": [-0.02, 0.0]}}, "structure": {"repeat_in_the_plane_A": [[6.1976, 0.0, 0.0], [0.0, 7.5905, 0.0]], "lower_crystal": {"fills_the_heights_below_A": 3.072, "vectors_A": [[6.1976, 0.0, 0.0], [0.0, 7.5905, 0.0], [-3.0988, 2.5302, 1.7891]], "atoms_A": [["Co", 4.284, 6.316, 2.959], ["Co", 2.735, 7.372, 6.389], ["Co", 4.931, 8.846, 5.868], ["Co", 5.187, 6.316, 6.763], ["Si", 4.284, 8.082, 7.954], ["Si", 5.834, 7.134, 4.6], ["Si", 3.704, 5.551, 5.16], ["Si", 3.315, 8.082, 4.265]]}, "atoms_between_A": [["Co", 5.189, 1.253, 3.184], ["Si", 0.606, 3.022, 3.371], ["Co", 1.833, 6.316, 4.076], ["Si", 3.315, 0.493, 4.264], ["Si", 4.285, 3.021, 4.376], ["Co", 5.834, 4.84, 4.602], ["Si", 5.835, 7.134, 4.599], ["Co", 1.186, 1.257, 4.748], ["Co", 2.09, 3.787, 4.977], ["Si", 3.705, 5.551, 5.158], ["Co", 4.933, 1.259, 5.867], ["Si", 0.22, 3.021, 6.057], ["Si", 1.188, 5.547, 6.16], ["Co", 2.733, 7.373, 6.384], ["Si", 2.733, 2.077, 6.392], ["Co", 4.284, 3.784, 6.54], ["Co", 5.188, 6.314, 6.761], ["Si", 0.606, 0.494, 6.944], ["Co", 1.836, 3.779, 7.68], ["Si", 3.309, 5.547, 7.832], ["Si", 4.279, 0.504, 7.943], ["Si", 5.843, 4.595, 8.171], ["Co", 5.832, 2.319, 8.186], ["Co", 1.183, 6.308, 8.309], ["Co", 2.09, 1.263, 8.557], ["Si", 3.711, 3.025, 8.758], ["Co", 4.939, 6.325, 9.388], ["Si", 0.211, 0.517, 9.591], ["Si", 1.177, 3.013, 9.802], ["Si", 2.697, 7.133, 9.944], ["Co", 2.731, 4.827, 9.975], ["Co", 4.275, 1.249, 10.126], ["Co", 5.221, 3.742, 10.395], ["Si", 0.604, 5.495, 10.523], ["Co", 1.782, 1.294, 11.27], ["Si", 4.326, 5.515, 11.428], ["Si", 3.375, 3.028, 11.51], ["Co", 5.834, 7.353, 11.596], ["Co", 1.231, 3.722, 12.06], ["Si", 5.785, 1.995, 12.122], ["Co", 2.032, 6.316, 12.123], ["Si", 3.669, 0.424, 12.148], ["Co", 4.944, 3.713, 13.426], ["Co", 4.33, 6.326, 13.432], ["Si", 2.833, 4.602, 13.458], ["Si", 1.935, 1.941, 13.482], ["Si", 0.308, 5.484, 13.51], ["Co", 0.384, 0.204, 13.78], ["Co", 4.172, 1.28, 14.135], ["Si", 2.456, 7.07, 14.365], ["Co", 1.219, 3.814, 14.902], ["Si", 6.001, 2.063, 15.129], ["Si", 5.063, 7.114, 15.382], ["Si", 3.476, 2.981, 15.448], ["Co", 3.468, 5.235, 15.572], ["Co", 1.923, 1.274, 15.682], ["Co", 1.01, 6.322, 15.939], ["Si", 5.603, 4.586, 16.056], ["Co", 4.368, 1.285, 16.786], ["Si", 2.886, 7.097, 17.003], ["Si", 1.898, 4.546, 17.078], ["Co", 0.362, 2.756, 17.277], ["Si", 0.372, 0.462, 17.328], ["Co", 5.013, 6.33, 17.501], ["Co", 4.116, 3.801, 17.665], ["Si", 2.496, 2.044, 17.866], ["Co", 1.266, 6.332, 18.594], ["Si", 5.981, 4.563, 18.763], ["Si", 5.017, 2.043, 18.869], ["Co", 3.465, 0.225, 19.108], ["Si", 3.46, 5.511, 19.104], ["Co", 1.911, 3.802, 19.244], ["Co", 1.012, 1.279, 19.474], ["Si", 5.595, 7.1, 19.673], ["Co", 4.367, 3.802, 20.366], ["Si", 2.884, 2.04, 20.554], ["Si", 1.916, 7.101, 20.669], ["Co", 0.366, 5.276, 20.895], ["Si", 0.364, 2.987, 20.888], ["Co", 5.014, 1.277, 21.039], ["Co", 4.108, 6.333, 21.269], ["Si", 2.495, 4.568, 21.448]], "upper_crystal": {"fills_the_heights_above_A": 21.805, "vectors_A": [[-6.1976, 0.0, 0.0], [0.0, -7.5905, 0.0], [3.0988, -2.5302, 1.7891]], "atoms_A": [["Co", 1.913, 1.275, 15.672], ["Co", 3.463, 0.219, 19.102], ["Co", 1.267, -1.255, 18.581], ["Co", 1.011, 1.275, 19.476], ["Si", 1.913, -0.491, 20.667], ["Si", 0.364, 0.456, 17.313], ["Si", 2.494, 2.039, 17.873], ["Si", 2.883, -0.491, 16.978]]}}, "notes_on_the_results": {"doubts": ["In r²SCAN, PBEsol and LDA: a crystal has few channels. ", "In r²SCAN: the program warned of cutoff below recommended.", "In PBEsol and LDA: the program warned of lost moment."]}, "run_times": ["r²SCAN relaxation between two leads, in our DFT code (146 atoms): 42 s on one H200.", "transmission in our DFT code, with no result as it ran out of memory, 2 runs: 332 to 367 s each on one H100.", "r²SCAN transmission in our DFT code, in which at least one calculation stopped for want of memory: 550 s on 32 vCPUs (AMD EPYC).", "r²SCAN transmission in our DFT code (306 atoms): 1,170 s on one H100.", "PBEsol transmission in our DFT code (306 atoms): 831 s on one H100.", "LDA transmission in our DFT code, in which at least one calculation stopped for want of memory: 445 s on 32 vCPUs (AMD EPYC).", "LDA transmission in our DFT code (306 atoms): 1,169 s on one H100."]}